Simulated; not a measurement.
{"formula": "Mg5(CO3)4(OH)2·4H2O", "space_group": "P2_1/c", "property": "Bader charges", "method": {"name": "r²SCAN+rVV10, with Bader's analysis of the density", "program": "our DFT code", "known_error": "In our tests on over 100 crystals, our DFT code's and VASP's mean charges of an element differed by 0.01 e in the median, and by about 0.3 e at most, in perchlorates, where our DFT code's match a calculation with all the electrons."}, "notes": ["Sites are numbered by element in the order of the structure's list, and are given only where an element's atoms differ by 0.05 e or more.", "A Bader charge is not an oxidation state: in a salt it's usually smaller, and in an alloy it also counts how the atoms share the space.", "Our own script averages the atoms' charges, and gives any maximum of the density on a bond between two like atoms of a non-metal or metalloid to those atoms.", "The remaining notes are on the crystal's structure and ground state.", "The gap in r²SCAN+rVV10 is typically 20 to 30% too narrow, by our tests."], "values": {"mean_charges_e": {"Mg": 1.78, "H": 0.62, "C": 2.4, "O": -1.37}, "charges_of_unlike_sites_e": {"H1": 0.65, "H2": 0.64, "H3": 0.55, "H4": 0.63, "H5": 0.61, "O1": -1.36, "O2": -1.36, "O3": -1.4, "O4": -1.42, "O5": -1.33, "O6": -1.28, "O7": -1.39, "O8": -1.4, "O9": -1.39}, "mean_basin_volumes_Å3": {"Mg": 4.6, "H": 2.0, "C": 3.3, "O": 15.2}}, "structure": {"cell": {"a": 9.973, "b": 8.947, "c": 8.282, "beta": 114.03}, "sites": [["Mg", "2a", 0, 0, 0], ["Mg", "4e", 0.3442, 0.062, 0.9919], ["Mg", "4e", 0.3453, 0.0683, 0.3621], ["H", "4e", 0.1352, 0.5888, 0.8779], ["H", "4e", 0.1518, 0.6435, 0.3141], ["H", "4e", 0.2321, 0.6289, 0.6263], ["H", "4e", 0.2406, 0.582, 0.0846], ["H", "4e", 0.3087, 0.7067, 0.366], ["C", "4e", 0.0817, 0.2248, 0.7642], ["C", "4e", 0.474, 0.171, 0.7359], ["O", "4e", 0.0054, 0.1815, 0.1477], ["O", "4e", 0.0188, 0.1102, 0.7937], ["O", "4e", 0.2222, 0.2416, 0.8528], ["O", "4e", 0.2244, 0.5216, 0.6211], ["O", "4e", 0.2382, 0.5725, 0.9663], ["O", "4e", 0.2473, 0.6217, 0.3076], ["O", "4e", 0.4322, 0.193, 0.2172], ["O", "4e", 0.4913, 0.099, 0.8777], ["O", "4e", 0.5016, 0.1074, 0.6134]], "relaxed_in": "r²SCAN+rVV10", "starting_structure": "a measured one from the Crystallography Open Database"}, "ground_state": {"method": "r²SCAN+rVV10", "program": "our DFT code", "energy_above_hull_meV_per_atom": 11, "magnetic_order": "none"}, "notes_on_the_results": {"notes": ["The basins leave out 2% of the cell, where the density is under 0.001 electrons per bohr³."]}, "run_times": {"this_property": ["Our DFT code, r²SCAN+rVV10 single point with Bader charges (74 atoms, 60 k-points): 72 s on 16 vCPUs (Intel Xeon)."]}}